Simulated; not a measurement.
{"step": "TaI5* + AlI2* → TaI4* + AlI3*", "face": "Al₃Ta(110)", "about": "Part of a network of reactions for the thermal atomic layer deposition of Al3Ta on itself. The slab was cut from the crystal at rev-vdW-DF2's lattice (a = 3.846, c = 8.550 Å), and is 8.1 Å thick, with its lowest 57% of atoms held and Al outermost. In rev-vdW-DF2 it had the lowest surface energy of 23 endings of 9 low-index faces that aren't polar, each in its smallest cell, at chemical potentials midway between those of the film's equilibria with its two neighbouring solids. In rev-vdW-DF2's tests of this slab with Cl, CO and an adatom, a finer k-mesh than the energies' moved an energy of adsorption by up to 0.01 eV (0.7%), a wider cell (where the site was the same) by 0.01 eV (0.6%), and more held layers by 0.04 eV (2.3%), where the percentages are of those energies' mean size.", "method": "Plane-wave PAW DFT in our DFT code. rev-vdW-DF2 made the structures and vibrations, from starts that learned potentials proposed, and r²SCAN+rVV10, optB88-vdW and RPBE are single points on those structures. optB88-vdW is close kin to rev-vdW-DF2, so their agreement shows little, and RPBE has no dispersion, so it binds large fragments too weakly. A star marks what is adsorbed. Each fragment is alone in its cell on a clean face, where a film that grows is crowded and rough. Energies are electronic, with no zero-point energy unless they say so. The slab is Al66Ta18, with its lowest 48 atoms held, in a cell of 1.40 nm² by 27.5 Å, with a dipole correction. Its k-mesh is 2×2 shifted for structures and 3×3 for energies, which are extrapolated from a Gaussian smearing of 0.2 eV. Each energy had a search for lower electronic states. rev-vdW-DF2's also tested for a magnet, and the other methods have spin only where it found one. Wavenumbers are with the slab held still, so by the reduced mass the stretch of a bond to one of its atoms is too low, by up to about half where that atom is much the lighter. Reactants and products are each at their lowest found, and apart, from runs that aren't among those timed here. For a metal complex that any cycle doses, a whole silane, H2, O2, O3 and N2O, that is only among the forms in which it lands from the gas. Atoms count as bonded within 1.22 times the sum of their covalent radii plus 0.1 Å, and hollows of different stacking aren't told apart.", "search": "The learned potential PET-MAD began 18 scans and 40 guesses with the bonds half made, and refined the lowest, which it also tried at 24 other places. Another learned potential climbed from 32 copies of the lowest tops. DFT tried 4 of the lowest paths, and a lower one may exist. Moves between sites and conformers are taken to be faster than the step. One calculator jumped between all these structures, which is the likely cause of any warning on its trajectory's energy.", "known_errors": ["Against 15 barriers of small molecules on Ru, Rh, Ir and NiAl, derived from measurements (three are those of functionals that match molecular beams, one of them RPBE), the mean absolute error was 0.41 eV (46% of the mean size) in rev-vdW-DF2, 0.50 (55%) in r²SCAN+rVV10, 0.35 (39%) in optB88-vdW and 0.16 (18%) in RPBE. On average rev-vdW-DF2 put the 7 from the gas 0.56 eV (77%) too low, the 5 splittings on the surface 0.29 eV (31%) too low and the 3 recombinations 0.28 eV (22%) too high. In rev-vdW-DF2, 29 differences between them of over 0.2 eV (0.87 on average) were 58% off, and 86% had the right sign. So rev-vdW-DF2 missed our pass mark (0.2 eV and 25%, with differences under 50% off and 85% right in sign). RPBE met it. Trends between faces are barely tested. No measured case had a halogen, a precursor or a large ligand, or was on Mo or a silicide.", "In all 26 whole reactions that were checked against tabulated enthalpies (of metal halides, carbonyls and RuO₄), all four methods put the way from the gaseous precursor to the film too far uphill, by a mean 1.6 to 1.9 eV a molecule (47% to 57% of the mean size). Their spread doesn't show this error, and how it's shared among the steps is unknown.", "A random 162 steps were searched again on PET-MAD alone, about three times as hard and from another seed. In rev-vdW-DF2 its top was over 0.1 eV lower (about 14% of a typical barrier) in 24, and that much higher in 11. Only 10 of the lower ones were converged saddles that lead to the products, and those were at most 0.5 eV lower.", "As a test of the program alone, VASP made r²SCAN+rVV10 single points on the same structures for 1099 steps of smaller fragments without spin. Its barriers differed from our DFT code's by a mean 0.004 eV (0.6% of their mean size), and by at most 0.03."], "outcome": "The top is a saddle that was converged on DFT's forces, with a negative curvature along its mode. DFT relaxations from its two sides gave the structures before and after it. Those could stop at 0.05 eV/Å, so either may be a shelf and no true minimum.", "top_above_the_reactants_eV": {"rev-vdW-DF2": -0.11, "r²SCAN+rVV10": 0.0, "optB88-vdW": -0.1, "RPBE": 0.25, "range": "0.36 eV, 313% of their mean size (0.11 eV without RPBE)"}, "reaction_energy_eV": {"rev-vdW-DF2": -1.62, "r²SCAN+rVV10": -1.5, "optB88-vdW": -1.56, "RPBE": -1.46, "range": "0.16 eV, 10% of their mean size (0.12 eV without RPBE)", "signs": "agree"}, "rates": {"about": "By transition-state theory, at kT/h over the highest in free energy of the top and the two sides, with no tunnelling, diffusion or count of equivalent paths. Where two fragments meet, a constant is per site, and is to be multiplied by both coverages. The adsorbate's atoms vibrate harmonically on a rigid slab, with imaginary modes and those under 50 cm⁻¹ raised to that, which understates the entropy of what is loosely bound.", "°C": [200, 300, 400], "forward": {"rev-vdW-DF2_zero_point_change_to_the_top_eV": -0.01, "rev-vdW-DF2_prefactor_over_the_top_at_300_°C_per_s": "2.0e+12", "log10_rate_constant_per_s": {"rev-vdW-DF2": [13.0, 13.1, 13.1], "r²SCAN+rVV10": [12.4, 12.4, 12.4], "optB88-vdW": [13.0, 13.1, 13.1], "RPBE": [9.7, 10.2, 10.5], "range": [3.3, 2.9, 2.6], "range_without_RPBE": [0.6, 0.7, 0.7]}}, "backward": {"rev-vdW-DF2_zero_point_change_to_the_top_eV": 0.0, "rev-vdW-DF2_prefactor_over_the_top_at_300_°C_per_s": "1.4e+12", "log10_rate_constant_per_s": {"rev-vdW-DF2": [-4.4, -1.3, 0.9], "r²SCAN+rVV10": [-3.8, -1.0, 1.0], "optB88-vdW": [-3.8, -0.8, 1.3], "RPBE": [-6.0, -2.8, -0.6], "range": [2.2, 2.0, 1.9], "range_without_RPBE": [0.6, 0.5, 0.4]}}}, "in_rev-vdW-DF2": {"apart": {"TaI5*": "Ta to 3 Al and 1 Ta; I to 2 Al (×2); I to 1 Al (×2)", "AlI2*": "Al to 4 Al and 1 Ta; I to 1 Al (×2)", "AlI3*": "Al to 4 Al and 1 Ta; I to 2 Al; I to 1 Al (×2)", "TaI4*": "Ta to 4 Al and 1 Ta; I to 2 Al (×2); I to 1 Al (×2)"}, "along_the_path": {"before": {"eV_against_the_top_on_the_structures_mesh": -0.07, "parting_Ta1–I2_Å": 2.97, "forming_I2–Al7_Å": 3.55, "bonded": "Ta to 3 Al and 1 Ta; I to 1 Al (×3); I to 2 Al (×2); Al to 4 Al and 1 Ta"}, "top": {"eV_against_the_top_on_the_structures_mesh": 0.0, "parting_Ta1–I2_Å": 3.32, "forming_I2–Al7_Å": 3.16, "bonded": "Ta to 3 Al and 1 Ta; I to 1 Al (×3); I to 2 Al (×2); Al to 4 Al and 1 Ta"}, "after": {"eV_against_the_top_on_the_structures_mesh": -1.03, "parting_Ta1–I2_Å": 6.29, "forming_I2–Al7_Å": 2.7, "bonded": "Ta to 5 Al and 1 Ta; I to 1 Al (×6); I to 2 Al; Al to 3 Al and 1 Ta"}}, "at_the_top": {"bonds_to_the_slab_Å": {"Ta1–Al(s)": [2.74, 3.01, 3.26], "Ta1–Ta(s)": [2.92], "I2–Al(s)": [2.72], "I3–Al(s)": [2.78, 3.1], "I4–Al(s)": [2.65], "I5–Al(s)": [2.76, 2.83], "Al7–Ta(s)": [2.67], "Al7–Al(s)": [2.93, 2.98, 2.99, 3.0], "I8–Al(s)": [2.92]}, "own_bonds_Å": {"Ta1–I2": 3.32, "Ta1–I3": 2.97, "Ta1–I4": 2.93, "Ta1–I5": 3.03, "Ta1–I6": 2.98, "I2–Al7": 3.16, "Al7–I8": 2.68, "Al7–I9": 2.59}, "bader_charge_e": -2.41, "bader_charges_e": {"Ta1": 0.7, "I2": -0.61, "I3": -0.56, "I4": -0.58, "I5": -0.61, "I6": -0.47, "Al7": 1.09, "I8": -0.69, "I9": -0.67}, "work_function_eV": {"clean": 4.01, "with_it": 4.94}, "d_band_centre_of_the_bonded_atoms_when_clean_eV": 0.47, "largest_move_of_a_slab_atom_Å": 0.18, "wavenumbers_cm-1": "39i 15 20 23 29 33 36 40 55 60 63 69 71 74 80 83 94 101 106 113 114 122 124 135 173 262 323", "structure_Å": "Ta1 0.00 0.00 1.69; I2 2.75 -1.63 2.58; I3 -2.41 1.48 2.62; I4 1.69 2.17 2.71; I5 -1.96 -2.19 2.45; I6 0.05 -0.39 4.64; Al7 3.47 -4.50 1.46; I8 1.61 -5.84 2.85; I9 5.52 -4.73 3.02; Ta(s) 0.63 -0.18 -1.16; Al(s) -0.73 2.10 0.09; Al(s) 2.06 1.96 0.09; Al(s) -0.68 -2.41 0.02; Al(s) 2.01 -2.29 0.05; Al(s) -3.46 1.97 0.09; Al(s) -3.44 -2.34 0.04; Ta(s) 3.40 -4.45 -1.21; Al(s) 4.79 -6.65 -0.02; Al(s) 1.98 -6.68 0.08; Al(s) 4.79 -2.27 -0.03"}}, "notes": ["In rev-vdW-DF2, optB88-vdW the top lies below the reactants or the products, so the barrier is only the rise to the higher of those."], "run_times": ["a search for a fragment's poses with the learned potential PET-MAD (90 atoms): 703 s on 16 vCPUs (Intel Xeon).", "a search for a step's saddles with the learned potential PET-MAD (93 atoms): 1,315 s on 16 vCPUs (Intel Xeon).", "rev-vdW-DF2 search for a saddle and its ends in our DFT code, with the learned potential PET-MAD choosing the steps, 2 runs (93 atoms): 743 to 4,950 s each on 16 vCPUs (AMD EPYC, Intel Xeon).", "rev-vdW-DF2 relaxation of a slab in our DFT code (84 atoms): 35 s on 16 vCPUs (AMD EPYC).", "rev-vdW-DF2 single point on a slab in our DFT code, with a search for lower electronic states, 3 runs (84 to 93 atoms): 17 to 329 s each on 16 vCPUs (AMD EPYC).", "r²SCAN+rVV10 single point on a slab in our DFT code, with a search for lower electronic states, 2 runs (84 to 93 atoms): 101 to 343 s each on 16 vCPUs (AMD EPYC, Intel Xeon).", "optB88-vdW single point on a slab in our DFT code, with a search for lower electronic states, 2 runs (84 to 93 atoms): 38 to 144 s each on 16 vCPUs (AMD EPYC, Intel Xeon).", "RPBE single point on a slab in our DFT code, with a search for lower electronic states, 2 runs (84 to 93 atoms): 43 to 68 s each on 16 vCPUs (AMD EPYC).", "searches for saddles and their ends with a learned potential, and not DFT (93 atoms): 39 s on one shared H100.", "rev-vdW-DF2 force constants of an adsorbate by finite differences in our DFT code, 2 runs (93 atoms): 486 to 1,334 s each on 16 vCPUs (AMD EPYC, Intel Xeon)."]}